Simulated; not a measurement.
{"formula": "Rb2UTe2Se", "space_group": "C2/m", "property": "altermagnetism and spin splitting", "method": {"name": "r²SCAN+rVV10", "program": "dft", "known_error": "Its classing of a given order agreed with a second analysis for all 137 antiferromagnets in our tests, so it is as sure as the calculated order and structure."}, "notes": ["These values belong to the calculated collinear order, which may well not be the real one, and another order would have others.", "In the calculated order, spins are opposed in all of the U–U pairs at 4.35 Å and in none at 4.73 Å. The real crystal's pattern can be another.", "The values leave out spin–orbit coupling.", "The remaining notes are on the crystal's structure and ground state.", "A partly filled 5f shell has several states in r²SCAN, and a calculation can end in one that is up to 0.1 eV per atom above the lowest, with another gap and another ranking of the magnetic orders.", "The moments on uranium are the spins alone, without the orbital moment, which opposes the spin and is usually as large or larger. The real moments on uranium, and their order, may be quite different, or they may vanish.", "r²SCAN+rVV10 can choose the wrong magnetic order, or give one to a crystal that really has none."], "caution": "The crystal's structure or ground state is in some doubt; see the notes after the results.", "values": {"is_altermagnet": false, "largest_spin_moment_within_a_sphere_μB": 2.15}, "structure": {"cell": {"a": 8.027, "b": 13.695, "c": 8.558, "beta": 107.45}, "sites": [["Rb", "2a", 0, 0, 0], ["Rb", "2d", 0, 0.5, 0.5], ["Rb", "4g", 0, 0.36, 0], ["U", "4h", 0, 0.1589, 0.5], ["Te", "8j", 0.2414, 0.1892, 0.2836], ["Se", "4i", 0.1844, 0, 0.6929]], "relaxed_in": "r²SCAN+rVV10", "starting_structure": "a calculated one, made by putting other elements into a structure from the Materials Project or the Crystallography Open Database and relaxing it with the learned potential PET-OMat"}, "ground_state": {"method": "r²SCAN+rVV10", "program": "dft", "energy_above_hull_meV_per_atom": 0, "magnetic_order": "antiferromagnetic"}, "notes_on_the_results": {"notes": ["It isn't an altermagnet, since a translation takes one spin's atoms to the other's, which makes the two spins' bands the same at every k-point. None of the orders that were searched is one.", "The remaining notes are on the crystal's structure and ground state.", "Against the structure on which the magnetic orders were first compared, the lowest one's relaxation strains the crystal by up to 1.3% and shifts atoms by up to 0.04 Å.", "r²SCAN puts the filled 5f levels of uranium too high and the empty ones too low, so the real gap may be much wider than r²SCAN's. Spin–orbit coupling, which is left out, splits the 5f bands of uranium, and may change the band gap markedly."]}}